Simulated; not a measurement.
{"formula": "BeSnN2", "space_group": "I-42d", "property": "band gap under pressure", "method": {"name": "r²SCAN, from cells of slightly less and more volume with the shape and atoms relaxed, at 0 K", "program": "dft", "known_error": "In our tests of r²SCAN on nine mostly stiff crystals without moments, the gap's dE/d ln V was on average 1.0 eV from the measured one and its dE/dP 7 meV per GPa, though a soft crystal's error per GPa can be many times that."}, "notes": ["The slopes leave out spin–orbit coupling, which can change them.", "The remaining notes are on the crystal's structure and ground state.", "The gap in r²SCAN is typically 20 to 30% too narrow, by our tests."], "caution": "The crystal's structure or ground state is in some doubt; see the notes after the results.", "structure": {"cell": {"a": 4.433, "c": 8.963}, "sites": [["Be", "4a", 0, 0, 0], ["Sn", "4b", 0, 0, 0.5], ["N", "8d", 0.1978, 0.25, 0.125]], "relaxed_in": "r²SCAN", "starting_structure": "a calculated one from the Open Quantum Materials Database"}, "values": {"gap_slope_with_pressure_meV_per_GPa": 17.5, "gap_slope_with_log_volume_eV": -2.97, "least_direct_gap_slope_with_log_volume_eV": -2.97, "hydrostatic_bulk_modulus_GPa": 169}, "ground_state": {"method": "r²SCAN", "program": "dft", "energy_above_hull_meV_per_atom": 85, "band_gap_eV": 1.71, "band_gap_with_spin_orbit_eV": 1.71, "magnetic_order": "none"}, "notes_on_the_results": {"notes": ["With 2% less and more volume (steps of 0.02 in ln V), and the shape and atoms relaxed, the pressure changes by +3.53 and −3.25 GPa, which is a bulk modulus of 169 GPa. Each 1% of volume changes a by 0.33% and c by 0.33%.", "The r²SCAN gap changes by +59 meV when squeezed and by −60 meV when stretched, so dE/d ln V is −2.97 eV and dE/dP is 17.5 meV per GPa.", "The gap stays direct, so the least direct gap has nearly the same slope.", "The remaining notes are on the crystal's structure and ground state.", "Another structure of this formula, one built by analogy with a form of BeSiN₂, in space group Pna2_1, lies 28 meV per atom below the crystal."]}, "run_times": {"this_property": ["r²SCAN relaxation in a fixed cell, 5 runs (8 atoms, 432 k-points): from 8 s (1 step) to 13 s (3 steps) on 4 vCPUs (AMD EPYC), summing to 53 s.", "r²SCAN single point with band energies, 3 runs (8 atoms, 5×5×5 k-mesh, bands at 39 k-points): 7 to 8 s each on 4 vCPUs (AMD EPYC), summing to 22 s.", "Together these used 5.0 vCPU-minutes."]}}